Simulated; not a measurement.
{"formula": "La(SeO3)F", "space_group": "P-1", "property": "dielectric response", "method": {"name": "r²SCAN perturbation theory, at 0 K", "program": "dft", "known_error": "In our tests against measurements, in r²SCAN, electronic permittivities of main-group and closed-shell compounds were typically 4% too high (65 crystals), and static ones under 20 were 4% off (85, mostly measured at room temperature)."}, "notes": ["The indices and the reflectance, at normal incidence, hold well below the gap and above the vibrations, and the polarisability is by Clausius and Mossotti's relation. A single permittivity is a mean over directions, and the single index and the reflectance follow from the mean electronic permittivity. The principal indices are listed lowest first, and the birefringence is their spread.", "Tensors have x along a and y in the plane of a and b, and a Born tensor is that of the atom at its site's listed position, with a row for each direction of the field. An element's sites are numbered in the structure's order.", "The listed frequencies are harmonic, at Γ and transverse, with each degenerate set given once. Stability away from Γ wasn't calculated.", "The remaining notes are on the crystal's structure and ground state.", "The gap in r²SCAN is typically 20 to 30% too narrow, by our tests."], "caution": "The crystal's structure or ground state is in some doubt; see the notes after the results.", "values": {"static_permittivity": 8.66, "electronic_permittivity": 2.81, "ionic_permittivity": 5.86, "refractive_index": 1.68, "principal_refractive_indices": [1.551, 1.708, 1.759], "birefringence": 0.208, "reflectance_below_the_gap": 0.064, "electronic_polarisability_Å3_per_formula_unit": 10.4, "static_permittivity_tensor": [[5.9, -0.44, -0.34], [-0.44, 10.8, 0.23], [-0.34, 0.23, 9.24]], "electronic_permittivity_tensor": [[2.45, -0.14, -0.07], [-0.14, 3.07, -0.02], [-0.07, -0.02, 2.91]], "born_charges_e": [{"site": "La", "mean": 4.27, "tensor": [[3.83, -0.31, -0.2], [0.05, 4.59, -0.01], [-0.04, -0.14, 4.38]]}, {"site": "Se", "mean": 2.58, "tensor": [[1.76, -0.42, -0.18], [-0.8, 3.26, -0.18], [-0.36, -0.05, 2.73]]}, {"site": "O1", "mean": -1.88, "tensor": [[-0.79, -0.08, 0.21], [-0.43, -2.23, 0.38], [0.6, 0.84, -2.6]]}, {"site": "O2", "mean": -1.67, "tensor": [[-1.4, 0.61, -0.12], [1.43, -2.79, 0.29], [-0.05, 0.08, -0.82]]}, {"site": "O3", "mean": -1.89, "tensor": [[-0.7, 0.2, 0.28], [-0.25, -1.99, -0.5], [-0.15, -0.75, -2.99]]}, {"site": "F", "mean": -1.41, "tensor": [[-2.69, 0, 0.01], [0, -0.82, 0.02], [-0.01, 0.03, -0.7]]}], "infrared_active_frequencies_cm-1": [74, 99, 107, 119, 145, 172, 203, 243, 319, 334, 427, 465, 646, 757, 835], "permittivity_that_each_adds": [0.77, 0.25, 0.42, 0.12, 0.91, 0.26, 1.21, 0.38, 0.09, 0.61, 0.05, 0.2, 0.35, 0.18, 0.05], "other_optical_frequencies_cm-1": [37, 67, 73, 76, 91, 116, 124, 159, 180, 211, 228, 334, 358, 419, 455, 691, 751, 843], "highest_polar_longitudinal_frequency_cm-1": 878}, "structure": {"cell": {"a": 4.672, "b": 6.799, "c": 7.368, "alpha": 92.66, "beta": 94.56, "gamma": 97.56}, "sites": [["La", "2i", 0.0498, 0.1484, 0.2588], ["Se", "2i", 0.1853, 0.3485, 0.777], ["O", "2i", 0.0375, 0.1845, 0.9262], ["O", "2i", 0.071, 0.5047, 0.2613], ["O", "2i", 0.1242, 0.1807, 0.5913], ["F", "2i", 0.4491, 0.8288, 0.7566]], "relaxed_in": "r²SCAN", "starting_structure": "a guess, made by putting other elements into another crystal's structure, and relaxing or resizing it with learned potentials"}, "ground_state": {"method": "r²SCAN", "program": "dft", "energy_above_hull_meV_per_atom": 57, "magnetic_order": "none"}, "notes_on_the_results": {"notes": ["Of the 5.86 that the ions add to the mean permittivity, 1.21 comes from the vibration at 203 cm⁻¹ (kinetic energy 56% O, 32% La and 11% Se), 0.91 from that at 145 cm⁻¹ (40% La, 28% O, 22% Se and 10% F) and 0.77 from that at 74 cm⁻¹ (46% F, 25% Se, 16% La and 14% O). The polar vibrations' mean frequency, weighted by what each adds and taken over inverse squares, is 138 cm⁻¹.", "The lowest optical vibration's kinetic energy is 46% La, 32% Se and 16% O, and the highest one's 90% O.", "The structure's symmetry forbids piezoelectricity.", "The remaining notes are on the crystal's structure and ground state.", "Another structure of this formula, one from the Materials Project in space group P2_1/c, lies 53 meV per atom below the crystal."]}, "run_times": {"this_property": ["r²SCAN DFPT Γ-point phonons, permittivity and Born charges with their ground state (12 atoms, 40 k-points, further k-points of its own for the field's response): 50 s on 16 vCPUs (Intel Xeon)."]}}